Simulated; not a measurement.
{"formula": "NaY3SiS7", "space_group": "P6_3", "property": "band gap", "method": {"name": "HSE06, without phonons or spin–orbit coupling, but for the values that name the coupling", "program": "dft", "known_error": "In our tests on 150 semiconductors to which it gave 1 to 4 eV, HSE06 missed the measured gap by 0.3 eV on average, and was up to about 1 eV too narrow in ionic ones."}, "notes": ["HSE06's band edges were sought on its k-mesh, at points where the ground state's bands lie at or near their edges, and where its own levels pointed to a narrower gap. So a place that symmetry doesn't fix is usually taken from those bands, and is only rough.", "Coordinates of k are in the reciprocal axes of the conventional cell."], "values": {"band_gap_eV": 3.17, "gap_type": "indirect", "valence_top_at": "near k = (0, 0, 0.05)", "conduction_bottom_at": "K", "least_direct_gap_eV": 3.34, "least_direct_gap_at": "near k = (0.29, 0.24, 0)", "band_gap_with_spin_orbit_eV": 3.13}, "structure": {"cell": {"a": 9.945, "c": 5.742}, "sites": [["Na", "2a", 0, 0, 0], ["Y", "6c", 0.1315, 0.3623, 0.2849], ["Si", "2b", "1/3", "2/3", 0.8727], ["S", "2b", "1/3", "2/3", 0.5055], ["S", "6c", 0.0971, 0.2612, 0.7472], ["S", "6c", 0.1087, 0.5853, 0.0223]], "relaxed_in": "r²SCAN", "starting_structure": "a measured one from the Crystallography Open Database"}, "ground_state": {"method": "r²SCAN", "program": "dft", "energy_above_hull_meV_per_atom": 60, "band_gap_eV": 2.59, "magnetic_order": "none"}, "notes_on_the_results": {"notes": ["The gap with spin–orbit coupling is HSE06's, less the 0.04 eV that the coupling takes from the gap in r²SCAN on this structure."]}, "run_times": {"this_property": ["HSE06 single point with band energies (24 atoms, 36 k-points, bands at 5 k-points): 75 s on 16 vCPUs (AMD EPYC).", "r²SCAN+SOC single point with band energies (24 atoms, 36 k-points, with a search for the band edges over many further k-points): 94 s on 16 vCPUs (AMD EPYC).", "Together these used 45 vCPU-minutes.", "Of these, the runs added for a study of the band edges with spin–orbit coupling (methods run: r²SCAN+SOC) used 25 vCPU-minutes.", "A calculation may also rest on runs that weren't added for it."]}}